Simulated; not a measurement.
{"formula": "LaCrGa5", "space_group": "P4/mmm", "property": "magnetic ground state among collinear orders", "method": {"name": "r²SCAN", "program": "dft", "known_error": "On metals of V to Ni other than oxides and halides in our tests, it told rightly whether a magnet has a net moment or is an antiferromagnet in 82 of 96, made strong magnets' net moments 14% too large on average, and gave moments to 13 of 22 that have no magnetic order. Its competing phases and elements may have used any of our builds. Put on one zero, their energies agreed within 0.13 meV per atom in nine of ten, but about one magnetic run in fifty ended in another state."}, "notes": ["The moments are spins alone, and a site's is that within a sphere whose radius is about 0.4 of its atom's shortest bond.", "A label such as Ga2 counts that element's sites, in the structure's order.", "r²SCAN puts the magnetic metals Cr, Fe and Co too low in energy beside many of their compounds, so one that has been made can seem unstable, most of all where that element is among its competing phases.", "Plain r²SCAN's moments in the antiferromagnetic metals that we tested were about right where the measured ones are large, but 1 to 2 μB too high where those are about 2 μB or less. Plain r²SCAN also gives moments, small or large, to many metals that have no magnetic order."], "caution": "Some of these results are doubtful; see the notes after them.", "structure": {"cell": {"a": 4.455, "c": 7.091}, "sites": [["La", "1a", 0, 0, 0], ["Cr", "1b", 0, 0, 0.5], ["Ga", "1c", 0.5, 0.5, 0], ["Ga", "4i", 0, 0.5, 0.3114]], "relaxed_in": "r²SCAN", "starting_structure": "a guess, made by putting other elements into a known structure and scaling its cell"}, "values": {"magnetic_order": "antiferromagnetic", "kind_of_order_is_decided_in_this_method": false, "net_moment_μB_per_formula_unit": 0.0, "site_moments_μB": {"Cr": [3.0, -3.0], "Ga2": [0.03, -0.03]}, "list_of_orders": [{"order": "the ground state's order (spins opposed in none of the Cr–Cr pairs at 4.43 Å and all at 7.17 Å)", "energy_meV_per_magnetic_atom": -0.3}, {"order": "parallel spins", "energy_meV_per_magnetic_atom": 0}, {"order": "spins opposed in none of the Cr–Cr pairs at 4.43 Å and half at 7.17 Å", "energy_meV_per_magnetic_atom": 6.4}, {"order": "spins opposed in 1/4 of the Cr–Cr pairs at 4.43 Å and none at 7.17 Å", "energy_meV_per_magnetic_atom": 97}, {"order": "spins opposed in all of the Cr–Cr pairs at 4.43 Å and none at 7.17 Å", "energy_meV_per_magnetic_atom": 294}]}, "ground_state": {"method": "r²SCAN", "program": "dft", "energy_above_hull_meV_per_atom": 132}, "notes_on_the_results": {"notes": ["By their coarse meshes of k-points, the list's energies can be several meV off.", "The magnetic order is undecided, since the lowest states are too close to rank with confidence. One of them has a net moment of 3.1 μB per formula unit, and the values are for another. Spins are parallel out to 6.30 Å, and opposed in all of the Cr–Cr pairs at 7.09 Å and in all at 8.37 Å. The spins form alternating (001) layers, 7.1 Å apart.", "This is the lowest state found from eight collinear starts. The list's distances and energies, per Cr, are from rougher runs with fewer k-points, on the structure relaxed from parallel spins. With the two compared states relaxed and with the full k-points, this state lies 2.0 meV per Cr below parallel spins. The list leaves out further states, from +172 up."]}}